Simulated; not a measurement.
{"material": "amorphous Hf₂Si₂O₅N₂", "defect": "C in place of O", "method": "These results are calculated by density functional theory, in the hybrid HSE06 unless a key names another functional. The film is modelled by 6 periodic cells, with no surface, which were chosen from 12 for a low energy, a wide gap and few dangling bonds. First the learned potential PET-MAD-S 1.6 quenched them from the melt at about 70 K/ps, with springs to keep hot anions from pairing. r²SCAN then aged each by keeping whichever of over 100 local disturbances lowered it, and r²SCAN+rVV10 relaxed it to zero stress. Plain r²SCAN then relaxed its atoms once more. Each site is a random O atom of a cell. The film only relaxes about the defect, and isn't melted or annealed with it, so an impurity that was there during growth may be bonded otherwise. Our plane-wave PAW DFT code relaxed each charge at fixed volume and spin, first in r²SCAN (500 eV) from distorted starts and from the neighbouring charges' structures, and then in HSE06 (450 eV) from the best of those, at Γ. Spin–orbit coupling and zero-point motion are left out. Charged cells have Kumagai and Oba's correction, and vertical levels that of Gake et al., both in our own code, with the film's dielectric constants from perturbation theory in r²SCAN, at Γ in one to three of its cells.", "known_error": "In our tests, mostly on vacancies, H and main-group guests in oxides and nitrides, a site's thermodynamic level in HSE06 moved by 0.05 eV in VASP at the same structures (root mean square), by 0.2 in a cell four times as large, and by 0.2 with 60% more starts, which moved a mean of six sites by 0.1. Most hardly moved, and a few by 1 eV or more. Those starts moved HSE06's vertical levels by 0.4 eV, and formation energies in both HSE06 and r²SCAN by 0.2, apart from two sites in Si₃N₄. Where we compared them, HSE06's gaps of such cells lay from about 1.5 eV under measured ones (SiO₂ and AlN) to about 1 over (Nb₂O₅), so whether a level near an edge is in a real film's gap isn't settled.", "check_against_measurements": "We found no measured level of an identified defect in an amorphous nitride. In HSE06, eleven vertical levels in amorphous oxides were 0.9 eV from measured absorption, photoemission and detrapping energies (root mean square), which misses our bar of 0.6, though an absorption also has the attraction that these leave out. The error in a change was 1.2 eV, against 2.1 for predicting none. HSE06's thermodynamic levels in two silicate glasses failed against redox potentials in melts: under 80% of pairs were in order, and changes were worse than predicting none. A melt compensates each charge and these cells don't, and the errors follow the defect's charge, by about 1 eV for each unit.", "definitions": "A level is the Fermi level at which two relaxed charges are equal in energy, whatever barrier lies between them. A vertical level keeps the atoms of its first charge, and has no attraction between electron and hole. Each method's edges are its own highest filled and lowest empty levels of the same cell with nothing added. They can be tail states, and they and the film's own traps can lie on the miscoordinated atoms that a fast quench leaves. U is the level at which a charge gains an electron less that at which it loses one. It is given only at sites where every carrier is on or beside the defect, so its mean needn't be the difference of the mean levels. A carrier counts as spread if under about half of it lies in a sphere of 15 atoms' volume. So small a cell can't hold a shallow, hydrogen-like state. A state with no unpaired electron is spin-restricted. Each method has its own state of each charge, which is the lowest that it found, except that one with a spread carrier has to be 0.7 eV lower to count, and one with a carrier trapped elsewhere 0.5 eV. Charges that weren't tried can be lower, as the film itself can trap further carriers. A bond is any contact within 0.45 Å of the covalent radii's sum that no third atom bridges at over 80°. Formation energies have the Fermi level at the method's own valence edge, and exchange atoms with graphite and O₂ molecules. They leave out what the glass itself gained, where undoing the defect shows a gain. An atom's spin or share is that in its Voronoi cell.", "charges_tried": ["+2", "+1", "0", "−1", "−2"], "site": "6 of 6", "place_angstrom": [3.55, 10.05, 10.79], "bonds_of_the_O_that_was_there_in_r2scan": "Si at 1.67, Hf at 2.05, Hf at 2.29 Å", "the_host_cells_atoms_by_number_of_bonds_in_r2scan": {"Hf": {"5": 5, "6": 11, "7": 4}, "N": {"3": 12, "4": 8}, "O": {"2": 18, "3": 31, "4": 1}, "Si": {"4": 18, "5": 2}}, "structure_before_relaxing_made_from_the_r2scan_host": {"lattice_angstrom": [[11.024, -0.077, -0.093], [-0.079, 11.324, 0.432], [-0.09, 0.417, 10.899]], "positions_angstrom": {"Hf1": [6.09, 1.53, 8.98], "Hf2": [8.43, 10.49, 3.09], "Hf3": [1.58, 3.59, 2.9], "Hf4": [5.06, 10.51, 1.46], "Hf5": [4.3, 9.34, 9.01], "Hf6": [10.62, 0.95, 1.78], "Hf7": [9.83, 2.17, 5.11], "Hf8": [8.04, 10.81, 10.85], "Hf9": [10.64, 4.67, 10.72], "Hf10": [9.04, 4.27, 2.69], "Hf11": [8.97, 3.08, 8.25], "Hf12": [4.2, 6.08, 1.06], "Hf13": [1.22, 7.35, 8.74], "Hf14": [5.39, 2.86, 1.69], "Hf15": [4.66, 0.62, 5.71], "Hf16": [7.58, 7.58, 1.77], "Hf17": [5.88, 6.02, 4.32], "Hf18": [6.83, 9.03, 6.54], "Hf19": [0.62, 0.16, 7.28], "Hf20": [3.32, 4.26, 9.53], "N21": [4.47, 4.18, 0.36], "N22": [9.35, 8.42, 0.52], "N23": [6.38, 4.64, 5.89], "N24": [2.34, 3.89, 4.8], "N25": [6.11, 8.58, 8.34], "N26": [2.77, 8.55, 7.94], "N27": [10.35, 4.59, 8.78], "N28": [3.22, 1.87, 6.71], "N29": [10.28, 10.21, 2.36], "N30": [0.1, 7.03, 10.56], "N31": [4.55, 11.36, 8.29], "N32": [3.53, 11.46, 4.35], "N33": [8.59, 0.63, 0.89], "N34": [2.95, 11.33, 1.57], "N35": [6.99, 7.4, 5.27], "N36": [7.08, 9.57, 1.71], "N37": [0.62, 6.29, 7.1], "N38": [1.99, 0.59, 9.16], "N39": [8.11, 6.02, 3.23], "N40": [8.09, 1.12, 8.86], "O41": [8.86, 3.36, 10.31], "O42": [8.59, 8.53, 3.56], "O43": [5.82, 3.94, 3.45], "O44": [9.76, 11.42, 6.86], "O45": [5.31, 10.02, 5.45], "O46": [4.89, 7.45, 10.23], "O47": [0.99, 9.53, 0.45], "O48": [0.25, 1.16, 10.98], "O49": [2.34, 5.95, 9.48], "O50": [0.98, 5.07, 1.56], "O51": [7.14, -0.26, 6.49], "O52": [7.63, 3.17, 1.69], "O53": [4.08, 6.22, 5.09], "O54": [8.42, 1.95, 6.56], "O55": [4.57, 9.25, 2.95], "O56": [1.57, 3.82, 7.44], "O57": [10.68, 3.61, 3.78], "O58": [8.69, 10.21, 8.87], "O59": [9.91, 6.76, 5.06], "O60": [10.83, 1.75, 8.39], "O61": [9.41, 0.84, 3.57], "O62": [9.27, 7.57, 8.9], "O63": [6.63, 5.94, 8.47], "O64": [1.45, 6.4, 4.51], "O65": [0.75, 8.58, 5.9], "O66": [3.11, 8.83, 5.13], "O67": [4.48, 4.62, 7.97], "O68": [5.93, 1.95, 5.16], "O69": [1.47, 3.31, 10.19], "O70": [11.08, 9.4, 8.26], "O71": [7.42, 7.37, 10.6], "O72": [0.76, 1.85, 5.85], "O73": [6.83, 3.38, 8.17], "O74": [10.47, 2.99, 1.45], "O75": [3.44, 2.48, 2.37], "O76": [6.36, 2.54, 10.73], "O77": [8.83, 8.86, 6.69], "O78": [1.34, 1.47, 2.88], "O79": [6.04, 11.15, 10.55], "O80": [9.16, 5.91, 11.56], "O81": [8.17, 3.26, 4.29], "O82": [10.08, 3.82, 6.45], "O83": [5.72, 6.71, 2.21], "O84": [4.07, 2.23, 9.29], "O85": [0.35, 7.68, 2.18], "O86": [5.6, 0.86, 1.91], "O87": [3.16, 5.25, 2.84], "O88": [2.58, 7.16, 0.89], "O89": [2.0, 10.73, 6.64], "Si90": [8.4, 0.37, 7.3], "Si91": [9.38, 7.33, 10.55], "Si92": [3.4, 1.16, 8.24], "Si93": [4.08, 9.84, 4.34], "Si94": [0.16, 4.71, 7.44], "Si95": [0.42, 7.02, 5.6], "Si96": [2.19, 9.13, 6.43], "Si97": [6.04, 4.7, 7.55], "Si98": [2.03, 2.91, 6.14], "Si99": [2.28, 10.51, 0.27], "Si100": [2.82, 5.51, 4.44], "Si101": [0.88, 1.87, 9.71], "Si102": [1.08, 6.67, 1.13], "Si103": [9.5, 8.98, 8.13], "Si104": [6.31, 7.25, 9.37], "Si105": [10.78, 8.97, 1.37], "Si106": [2.92, 0.9, 2.57], "Si107": [7.98, 2.14, 0.44], "Si108": [8.48, 7.16, 4.46], "Si109": [6.6, 3.36, 4.82], "C110": [3.55, 10.05, 10.79]}}, "gap_in_hse06_ev": 4.27, "gap_in_r2scan_ev": 3.34, "levels": [{"charges": "+2/+1", "above_valence_edge_in_hse06_ev": 1.77, "below_conduction_edge_in_hse06_ev": 2.51, "above_valence_edge_in_r2scan_ev": 1.01}, {"charges": "+1/0", "above_valence_edge_in_hse06_ev": 2.24, "below_conduction_edge_in_hse06_ev": 2.04, "above_valence_edge_in_r2scan_ev": 1.67}, {"charges": "0/−1", "above_valence_edge_in_hse06_ev": 1.96, "below_conduction_edge_in_hse06_ev": 2.31, "above_valence_edge_in_r2scan_ev": 1.13}, {"charges": "−1/−2", "above_valence_edge_in_hse06_ev": 2.69, "below_conduction_edge_in_hse06_ev": 1.58, "above_valence_edge_in_r2scan_ev": 2.09}, {"charges": "+1/−1", "above_valence_edge_in_hse06_ev": 2.1, "below_conduction_edge_in_hse06_ev": 2.17, "above_valence_edge_in_r2scan_ev": 1.4}], "vertical_levels": [{"from_charge": "+2", "to_charge": "+1", "above_valence_edge_in_hse06_ev": 3.44, "below_conduction_edge_in_hse06_ev": 0.83}, {"from_charge": "+1", "to_charge": "+2", "above_valence_edge_in_hse06_ev": 0.27, "below_conduction_edge_in_hse06_ev": 4.0}, {"from_charge": "+1", "to_charge": "0", "above_valence_edge_in_hse06_ev": 3.63, "below_conduction_edge_in_hse06_ev": 0.65}, {"from_charge": "0", "to_charge": "+1", "above_valence_edge_in_hse06_ev": 0.73, "below_conduction_edge_in_hse06_ev": 3.54}, {"from_charge": "0", "to_charge": "−1", "above_valence_edge_in_hse06_ev": 4.64, "below_conduction_edge_in_hse06_ev": -0.37, "notes_on_hse06": ["Here it lies within the conduction band."]}, {"from_charge": "−1", "to_charge": "0", "above_valence_edge_in_hse06_ev": 0.36, "below_conduction_edge_in_hse06_ev": 3.92}, {"from_charge": "−1", "to_charge": "−2", "above_valence_edge_in_hse06_ev": 3.63, "below_conduction_edge_in_hse06_ev": 0.64}, {"from_charge": "−2", "to_charge": "−1", "above_valence_edge_in_hse06_ev": 1.76, "below_conduction_edge_in_hse06_ev": 2.51}], "u_by_charge_in_hse06_ev": {"+1": 0.47, "0": -0.27, "−1": 0.73}, "states_in_hse06": [{"charge": "+2", "unpaired_electrons": 0, "carriers": "on or beside the defect", "lowest_of_the_charges_tried_at_fermi_levels": "below 1.77 eV", "formation_energy_in_r2scan_ev": 5.67, "correction_included_in_hse06_ev": 0.53, "bonds_of_the_added_C": "N at 1.34, Si at 1.85, Hf at 2.27 Å", "new_bonds_between_anions": ["N34–C110 at 1.34 Å"], "other_minima": [{"uncorrected_energy_over_this_in_hse06_ev": 0.36, "unpaired_electrons": 0}], "unpaired_electrons_tried_in_either_method": [0, 2], "starts": {"HSE06": 2, "r²SCAN": 15}, "largest_force_ev_per_angstrom": 0.042, "relaxed_positions_of_atoms_that_moved_over_0.15_angstrom": {"Hf2": [8.64, 10.36, 3.18], "Hf4": [5.46, 10.47, 1.72], "Hf5": [4.31, 9.37, 9.17], "Hf16": [7.69, 7.46, 1.79], "N26": [2.78, 8.64, 8.08], "N34": [2.75, 11.23, 1.53], "N36": [7.27, 9.53, 1.83], "N37": [0.73, 6.19, 7.11], "N38": [1.86, 0.74, 8.98], "O42": [8.82, 8.41, 3.55], "O47": [0.82, 9.49, 0.25], "O48": [0.46, 1.11, 10.9], "O60": [10.63, 1.79, 8.4], "O65": [0.8, 8.5, 6.04], "O86": [5.63, 0.91, 2.06], "Si99": [1.71, 10.82, 0.14], "Si101": [0.79, 2.04, 9.55], "C110": [3.35, 10.86, 11.59]}}, {"charge": "+1", "unpaired_electrons": 1, "carriers": "on or beside the defect", "lowest_of_the_charges_tried_at_fermi_levels": "above 1.77 eV and below 2.10 eV", "formation_energy_in_r2scan_ev": 6.68, "correction_included_in_hse06_ev": 0.11, "bonds_of_the_added_C": "N at 1.49, Si at 1.81, Hf at 2.35 Å", "new_bonds_between_anions": ["N38–C110 at 1.49 Å"], "atoms_with_most_spin": [{"atom": "C110", "spin": 0.72}], "unpaired_electrons_tried_in_either_method": [1, 3], "starts": {"HSE06": 2, "r²SCAN": 21}, "largest_force_ev_per_angstrom": 0.019, "relaxed_positions_of_atoms_that_moved_over_0.15_angstrom": {"Hf2": [8.38, 10.57, 3.26], "Hf3": [1.66, 3.5, 2.69], "Hf4": [5.25, 10.65, 1.74], "Hf5": [4.15, 9.47, 8.8], "Hf7": [9.95, 2.42, 4.94], "Hf9": [10.76, 4.6, 10.67], "Hf10": [9.01, 4.59, 2.67], "Hf15": [4.95, 0.65, 5.64], "Hf16": [7.33, 7.6, 1.68], "Hf17": [5.72, 6.07, 4.36], "Hf19": [0.49, 0.0, 7.23], "N22": [9.24, 8.22, 0.75], "N24": [2.22, 3.81, 4.66], "N25": [6.09, 8.76, 8.43], "N26": [2.76, 8.52, 7.69], "N27": [10.47, 4.49, 8.74], "N28": [3.4, 1.91, 6.44], "N29": [10.17, 10.12, 2.51], "N31": [4.72, 11.5, 8.21], "N32": [3.74, 11.46, 4.38], "N33": [8.76, 0.7, 0.8], "N34": [3.08, 11.05, 1.77], "N35": [6.86, 7.34, 5.39], "N36": [7.18, 9.65, 1.81], "N38": [2.07, 0.62, 8.76], "N39": [8.08, 6.35, 3.18], "N40": [7.97, 1.04, 8.62], "O42": [8.45, 8.94, 4.29], "O43": [5.89, 4.08, 3.4], "O44": [9.63, 11.29, 6.89], "O45": [5.08, 9.86, 5.76], "O46": [4.57, 7.64, 10.11], "O47": [0.89, 9.29, 0.9], "O48": [0.77, 0.87, 11.0], "O50": [1.09, 5.03, 1.42], "O51": [7.13, -0.2, 6.17], "O52": [7.79, 3.26, 1.69], "O53": [3.92, 6.16, 5.1], "O54": [8.5, 2.08, 6.39], "O55": [4.9, 9.27, 3.16], "O57": [10.66, 3.74, 3.52], "O58": [8.92, 10.06, 9.32], "O59": [9.77, 6.71, 5.11], "O60": [10.77, 1.62, 8.52], "O61": [9.52, 0.98, 3.5], "O62": [9.12, 7.44, 9.14], "O63": [6.45, 6.09, 8.44], "O64": [1.31, 6.31, 4.51], "O65": [0.61, 8.54, 5.79], "O66": [2.9, 8.85, 4.86], "O68": [6.15, 1.99, 4.94], "O69": [1.55, 3.21, 10.09], "O70": [11.08, 9.2, 8.31], "O71": [6.96, 7.29, 10.76], "O74": [10.96, 2.75, 1.23], "O75": [3.52, 2.37, 2.27], "O77": [8.75, 8.76, 7.0], "O78": [1.44, 1.32, 2.91], "O79": [5.96, 11.26, 10.72], "O81": [8.25, 3.54, 4.27], "O83": [5.52, 6.71, 2.27], "O85": [0.18, 7.4, 2.33], "O86": [5.89, 0.97, 2.09], "O88": [2.57, 7.27, 1.08], "O89": [1.8, 10.69, 6.49], "Si90": [8.29, 0.56, 7.0], "Si91": [9.55, 7.26, 10.7], "Si92": [3.51, 1.27, 7.97], "Si96": [2.06, 9.11, 6.23], "Si99": [1.93, 10.49, 0.69], "Si100": [2.68, 5.44, 4.39], "Si101": [1.01, 1.77, 9.63], "Si103": [9.45, 8.86, 8.41], "Si104": [6.09, 7.37, 9.38], "Si105": [10.6, 8.75, 1.67], "Si108": [8.36, 7.32, 4.6], "C110": [2.55, 10.78, 9.93]}}, {"charge": "0", "unpaired_electrons": 0, "carriers": "on or beside the defect", "formation_energy_in_r2scan_ev": 8.35, "bonds_of_the_added_C": "N at 1.55, Si at 1.79, Hf at 2.35, Hf at 2.38 Å", "new_bonds_between_anions": ["N38–C110 at 1.55 Å"], "other_minima": [{"uncorrected_energy_over_this_in_hse06_ev": 0.54, "unpaired_electrons": 2}], "unpaired_electrons_tried_in_either_method": [0, 2], "starts": {"HSE06": 2, "r²SCAN": 24}, "largest_force_ev_per_angstrom": 0.041, "relaxed_positions_of_atoms_that_moved_over_0.15_angstrom": {"Hf2": [8.36, 10.58, 3.28], "Hf3": [1.63, 3.52, 2.73], "Hf4": [5.22, 10.66, 1.72], "Hf5": [4.0, 9.48, 8.83], "Hf7": [9.98, 2.39, 4.97], "Hf10": [9.0, 4.56, 2.7], "Hf15": [4.9, 0.67, 5.63], "Hf16": [7.31, 7.6, 1.7], "Hf17": [5.72, 6.06, 4.36], "Hf19": [0.63, -0.3, 7.64], "N22": [9.22, 8.22, 0.77], "N24": [2.26, 3.87, 4.66], "N25": [5.95, 8.77, 8.41], "N26": [2.71, 8.44, 7.67], "N27": [10.47, 4.5, 8.76], "N28": [3.43, 1.98, 6.41], "N29": [10.13, 10.13, 2.51], "N31": [4.67, 11.52, 8.21], "N32": [3.69, 11.49, 4.33], "N33": [8.72, 0.69, 0.81], "N34": [3.07, 11.11, 1.65], "N35": [6.82, 7.35, 5.37], "N36": [7.14, 9.64, 1.83], "N38": [2.08, 0.87, 8.74], "N39": [8.06, 6.33, 3.2], "N40": [8.0, 1.01, 8.7], "O42": [8.46, 8.93, 4.29], "O44": [9.76, 11.11, 7.19], "O45": [5.09, 9.91, 5.69], "O46": [4.47, 7.68, 10.11], "O47": [0.89, 9.32, 0.96], "O48": [0.74, 0.94, 11.0], "O51": [7.23, -0.28, 6.25], "O53": [3.91, 6.22, 5.08], "O54": [8.62, 1.94, 6.45], "O55": [4.79, 9.27, 3.11], "O57": [10.67, 3.77, 3.57], "O58": [8.74, 9.92, 9.31], "O59": [9.76, 6.69, 5.1], "O60": [10.7, 1.69, 8.63], "O61": [9.51, 0.97, 3.52], "O62": [9.0, 7.32, 9.22], "O63": [6.41, 6.1, 8.48], "O65": [0.57, 8.54, 5.8], "O66": [2.85, 8.9, 4.88], "O68": [6.19, 1.96, 5.01], "O70": [10.96, 8.94, 8.41], "O71": [6.84, 7.36, 10.78], "O74": [10.84, 2.79, 1.28], "O75": [3.5, 2.4, 2.24], "O77": [8.67, 8.58, 7.01], "O79": [5.93, 11.23, 10.72], "O81": [8.24, 3.52, 4.31], "O83": [5.5, 6.72, 2.3], "O84": [4.13, 2.34, 9.15], "O85": [0.15, 7.4, 2.34], "O86": [5.86, 0.97, 2.1], "O88": [2.54, 7.28, 1.08], "O89": [1.77, 10.67, 6.62], "Si90": [8.4, 0.43, 7.12], "Si91": [9.52, 7.24, 10.75], "Si92": [3.52, 1.36, 7.97], "Si96": [2.02, 9.1, 6.25], "Si98": [2.06, 2.87, 6.0], "Si99": [1.89, 10.52, 0.56], "Si103": [9.33, 8.71, 8.43], "Si104": [5.99, 7.39, 9.38], "Si105": [10.59, 8.76, 1.68], "Si108": [8.34, 7.32, 4.6], "C110": [2.2, 10.76, 9.72]}}, {"charge": "−1", "unpaired_electrons": 1, "carriers": "on or beside the defect", "lowest_of_the_charges_tried_at_fermi_levels": "above 2.10 eV and below 2.69 eV", "formation_energy_in_r2scan_ev": 9.48, "correction_included_in_hse06_ev": 0.1, "bonds_of_the_added_C": "Si at 1.80, Hf at 2.18, Hf at 2.21 Å", "atoms_with_most_spin": [{"atom": "C110", "spin": 0.75}], "other_minima": [{"uncorrected_energy_over_this_in_hse06_ev": 1.66, "unpaired_electrons": 1, "carriers": "some trapped elsewhere in the film"}], "unpaired_electrons_tried_in_either_method": [1], "starts": {"HSE06": 2, "r²SCAN": 20}, "largest_force_ev_per_angstrom": 0.033, "relaxed_positions_of_atoms_that_moved_over_0.15_angstrom": {"Hf2": [8.57, 10.55, 3.1], "Hf4": [5.31, 10.37, 1.43], "Hf6": [10.95, 0.84, 1.67], "Hf8": [8.24, 10.88, 10.88], "Hf15": [4.46, 0.65, 5.74], "N28": [3.1, 1.88, 6.83], "N34": [1.96, 11.53, 1.69], "O47": [0.87, 9.45, 0.33], "O48": [-0.26, 1.13, 10.67], "O57": [10.6, 3.74, 3.78], "O60": [10.86, 1.82, 8.2], "O61": [9.59, 0.83, 3.56], "O74": [10.64, 2.9, 1.47], "O78": [1.29, 1.59, 3.2], "O79": [6.25, 11.12, 10.51], "O86": [5.22, 0.85, 1.69], "Si99": [2.14, 10.51, 0.33], "Si101": [0.73, 1.84, 9.65], "Si106": [2.75, 0.96, 2.61], "C110": [3.63, 10.11, 10.95]}}, {"charge": "−2", "unpaired_electrons": 0, "lowest_of_the_charges_tried_at_fermi_levels": "above 2.69 eV", "formation_energy_in_r2scan_ev": 11.57, "correction_included_in_hse06_ev": 0.48, "bonds_of_the_added_C": "Si at 1.75, Hf at 2.08, Hf at 2.10 Å", "unpaired_electrons_tried_in_either_method": [0], "starts": {"HSE06": 1, "r²SCAN": 9}, "largest_force_ev_per_angstrom": 0.018, "relaxed_positions_of_atoms_that_moved_over_0.15_angstrom": {"Hf4": [5.25, 10.35, 1.36], "Hf6": [10.96, 0.81, 1.67], "Hf8": [8.28, 10.88, 10.89], "Hf15": [4.41, 0.68, 5.74], "N28": [3.06, 1.89, 6.86], "N33": [8.56, 0.66, 1.04], "N34": [1.95, 11.51, 1.68], "O45": [5.26, 10.14, 5.57], "O46": [4.94, 7.29, 10.21], "O47": [0.88, 9.44, 0.33], "O48": [-0.29, 1.12, 10.66], "O55": [4.72, 9.33, 3.03], "O57": [10.59, 3.73, 3.78], "O58": [8.85, 10.26, 8.91], "O60": [10.86, 1.83, 8.21], "O61": [9.59, 0.81, 3.58], "O71": [7.48, 7.22, 10.59], "O74": [10.64, 2.87, 1.47], "O75": [3.3, 2.52, 2.31], "O78": [1.3, 1.57, 3.19], "O79": [6.3, 11.1, 10.48], "O86": [5.06, 0.85, 1.62], "Si101": [0.73, 1.81, 9.66], "C110": [3.66, 10.1, 10.95]}}]}